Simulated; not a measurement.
{"formula": "MgP4", "space_group": "P2_1/c", "property": "point defect", "of": {"defect": "Ge on P's site", "site": ["P", "4e", 0.3975, 0.6086, 0.0994]}, "method": {"name": "DD-RSH-CAM supercell at one k-point, with the atoms held where r²SCAN left them after a search in PBEsol, and corrected for its size", "program": "VASP 6.6.1, with our DFT code for the band gap and the permittivities, and pydefect 0.10.1 for the correction", "known_error": "Four deep acceptors' levels were 0.4 to 1.2 eV deeper than measured."}, "notes": ["Charges from +1 to −1 were calculated, in a supercell of 50 atoms whose images lie 9.8 Å apart. There, at one mean-value k-point, away from Γ, VASP relaxed nine defect structures with PBEsol, and then, with r²SCAN, the best at each charge that the defect held. A relaxation stops, often at its first step in the second functional, once it is predicted to gain under 4 meV more in the first or 8 meV in the second, and that gain is counted. One that runs out of steps may have up to 50 meV left. The size correction (after Kumagai and Oba) uses a static permittivity of 10.6 to 13.1 by axis. Of two sites it is on the one that is lowest at a charge of −1, by 0.63 eV in PBEsol. Its other charges were started only there, and on another site its levels may differ."], "caution": "Some of these results are doubtful; see the notes after them.", "structure": {"cell": {"a": 5.176, "b": 5.104, "c": 7.56, "beta": 98.76}, "sites": [["Mg", "2a", 0, 0, 0], ["P", "4e", 0.2536, 0.206, 0.7536], ["P", "4e", 0.3975, 0.6086, 0.0994]], "relaxed_in": "r²SCAN", "starting_structure": "a measured one from the Crystallography Open Database"}, "values": {"stable_charges": null, "transition_levels": null}, "ground_state": {"method": "r²SCAN", "program": "our DFT code", "energy_above_hull_meV_per_atom": 0, "magnetic_order": "none"}, "notes_on_the_results": {"notes": ["VASP then ran DD-RSH-CAM on two of the defect's structures and on the perfect cell, with the atoms held. Those are the states that were stable in r²SCAN or might become so, and the hybrid hasn't tested any other charge. The valence-band top is the perfect cell's highest level, moved by r²SCAN's step from its k-point to the true top, and the gap of 1.2 eV is DD-RSH-CAM's by our DFT code. DD-RSH-CAM's share of exact exchange falls from 100% at short range to 11% at long range, which is the inverse of the crystal's electronic permittivity, and is half way between at 0.4 Å.", "Its levels in DD-RSH-CAM aren't settled, since at a charge of 0 a carrier has a wide orbital, which in so small a cell gains up to 0.2 eV too much by exchange with itself.", "Counting from the valence-band top, the study from r²SCAN's energies, in HSE06's gap of 1.2 eV, has (0/−1) at 0.08 eV. That puts (0/−1) 1.12 eV below HSE06's conduction-band bottom.", "These further numbers aren't settled. By DD-RSH-CAM's own states, at 0 and −1, (0/−1) lies 0.28 eV above the valence-band top. The energy of so spread a hole depends on the cell. At its one k-point, the perfect crystal's highest filled level lies 0.16 eV below the valence-band top, and the hole gains up to 0.21 eV by exchange with itself.", "The remaining notes are on the crystal's structure and ground state.", "At its size, the gap in r²SCAN is typically 20 to 40% too narrow, by our tests, and can be under half the real one."]}, "run_times": {"this_property": ["Our DFT code, r²SCAN DFPT permittivity and Born charges with their ground state (10 atoms, 120 k-points, further k-points of its own for the field's response): 36 s on 16 vCPUs (AMD EPYC).", "Our DFT code, RPA@r²SCAN dielectric matrix at one q-point with its ground state (10 atoms, 4 k-points, 823 empty bands, 150 eV screening cutoff): 18 s on 16 vCPUs (Intel Xeon).", "Our DFT code, DD-RSH-CAM single point (10 atoms, 90 k-points): 93 s on 16 vCPUs (Intel Xeon).", "Our DFT code, DD-RSH-CAM's screened stand-in single point with band energies (10 atoms, 90 k-points, bands at 1 k-point): 1.7 min on 16 vCPUs (Intel Xeon).", "Our DFT code, r²SCAN single point (10 atoms, 48 k-points): 5 s on 4 vCPUs (Intel Xeon 6975P-C).", "Our DFT code, HSE06 single point with band energies (10 atoms, 90 k-points, bands at 1 k-point): 37 s on 16 vCPUs (Intel Xeon).", "Our DFT code, r²SCAN single point with band energies (10 atoms, 96 k-points, bands at 4 k-points): 9 s on 4 vCPUs (Intel Xeon).", "Our DFT code, r²SCAN DFPT Γ-point phonons, permittivity and Born charges with their ground state (10 atoms, 120 k-points, further k-points of its own for the field's response): 48 s on 16 vCPUs (AMD EPYC).", "pydefect, finite-size charge corrections, 9 runs: 2 to 3 s each on 4 vCPUs (AMD EPYC), summing to 21 s.", "Its runs, timed or not, include those on the perfect crystal, and the semilocal search for the defect's structures."]}}